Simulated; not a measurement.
{"formula": "NaCo2O4", "space_group": "Pmmn", "property": "band gap", "method": {"name": "HSE06, without phonons or spin–orbit coupling", "program": "dft", "known_error": "In our tests on 44 magnetic insulators of 3d metals, HSE06 missed the measured gap, mostly an edge of absorption, by 0.7 eV on average, and was usually too wide."}, "notes": ["Whether the gap is direct is judged in the zone of the magnetic cell, which is twice as large as the crystal's primitive cell and folds its bands.", "The remaining notes are on the crystal's structure and ground state.", "r²SCAN+U can choose the wrong magnetic order, or give one to a crystal that really has none."], "structure": {"origin_choice": 2, "cell": {"a": 5.625, "b": 11.051, "c": 4.845}, "sites": [["Na", "2a", 0.25, 0.25, 0.1551], ["Na", "2b", 0.25, 0.75, 0.4821], ["Co", "4c", 0, 0, 0], ["Co", "4e", 0.25, 0.0026, 0.5015], ["O", "4e", 0.25, 0.0882, 0.8401], ["O", "4e", 0.25, 0.5857, 0.1667], ["O", "8g", 0.0014, 0.5892, 0.6708]], "relaxed_in": "r²SCAN+U (U = 2.3 eV on Co)", "starting_structure": "a calculated one from the Materials Project"}, "values": {"band_gap_eV": 2.34, "gap_type": "direct", "least_direct_gap_eV": 2.34, "sizes_of_the_largest_moments_within_atomic_spheres_μB": {"Co": 1.04}}, "measured": ["Measured on Na0.5CoO2 (alloy, Pmmn): ordered moment 0.34 μB (for Co, Co1 site (larger moment), low temperature, neutron diffraction)."], "ground_state": {"method": "r²SCAN+U", "program": "dft", "energy_above_hull_meV_per_atom": 0, "band_gap_eV": 1.32, "magnetic_order": "antiferromagnetic"}, "run_times": {"this_property": ["HSE06 single point with band energies (56 atoms, 12 k-points, bands at 4 k-points, spin-polarised): 3.3 min on 32 vCPUs (AMD EPYC)."]}}